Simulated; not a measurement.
{"formula": "AgAsS2", "space_group": "P2_1/c", "property": "band gap", "method": {"name": "HSE06, without phonons or spin–orbit coupling, but for the values that name the coupling", "program": "dft", "known_error": "In our tests on 80 compounds of Cu or Ag, HSE06 missed the measured gap by 0.35 eV on average, and was usually too narrow."}, "notes": ["Coordinates of k are in the reciprocal axes of the conventional cell."], "caution": "The crystal's structure or ground state is in some doubt; see the notes after the results.", "structure": {"cell": {"a": 5.824, "b": 5.658, "c": 11.373, "beta": 84.67}, "sites": [["Ag", "2a", 0, 0, 0], ["Ag", "2c", 0, 0, 0.5], ["As", "4e", 0.4372, 0.2297, 0.154], ["S", "4e", 0.0521, 0.2438, 0.1647], ["S", "4e", 0.4785, 0.134, 0.3453]], "relaxed_in": "r²SCAN+rVV10", "starting_structure": "a calculated one from the Alexandria database"}, "values": {"band_gap_eV": 1.23, "gap_type": "indirect", "valence_top_at": "Γ", "conduction_bottom_at": "zone-boundary point k = (0.5, 0, 0)", "least_direct_gap_eV": 1.46, "least_direct_gap_at": "zone-boundary point k = (0.5, 0, 0)", "band_gap_with_spin_orbit_eV": 1.22}, "measured": ["Measured on AgAsS2 (C2/c): band gap 1.95 eV (powder, diffuse reflectance absorption edge).", "Measured on AgAsS2 (phase not stated): band gap 1.95 eV.", "Measured on AgAsS2 (phase not stated): smallest direct gap 2.14 eV (293 K, photoconductivity spectral maximum)."], "ground_state": {"method": "r²SCAN+rVV10", "program": "dft", "energy_above_hull_meV_per_atom": 82, "band_gap_eV": 0.62, "magnetic_order": "none"}, "notes_on_the_results": {"notes": ["The gap with spin–orbit coupling is HSE06's, less the 0.01 eV that the coupling takes from the gap in r²SCAN on this structure.", "The remaining notes are on the crystal's structure and ground state.", "The crystal lies 82 meV per atom above another structure of this formula, a measured one (COD 9008166) in space group R-3."]}, "run_times": {"this_property": ["HSE06 single point with band energies (16 atoms, 50 k-points, bands at 3 k-points): 25 s on 32 vCPUs (Intel Xeon).", "r²SCAN single point (16 atoms, 24 k-points): 16 s on 4 vCPUs (Intel Xeon).", "r²SCAN single point (16 atoms, 120 k-points): 15 s on 16 vCPUs (Intel Xeon).", "r²SCAN single point with band energies (16 atoms, 64 k-points, bands at 119 k-points): 25 s on 16 vCPUs (Intel Xeon).", "r²SCAN single point with band energies (16 atoms, 64 k-points, bands at 12 k-points): 37 s on 4 vCPUs (Intel Xeon).", "r²SCAN+SOC single point with band energies (16 atoms, 40 k-points, with a search for the band edges over many further k-points): 47 s on 16 vCPUs (Intel Xeon).", "Together these used 40 vCPU-minutes.", "Of these, the runs added for a study of the band edges with spin–orbit coupling (methods run: r²SCAN, r²SCAN+SOC) used 27 vCPU-minutes.", "A calculation may also rest on runs that weren't added for it."]}}